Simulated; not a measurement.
{"formula": "KMnAlH6", "space_group": "P-6m2", "property": "band gap", "method": {"name": "HSE06, without phonons or spin–orbit coupling", "program": "dft", "known_error": "In our tests on 44 magnetic insulators of 3d metals, HSE06 missed the measured gap, mostly an edge of absorption, by 0.7 eV on average, and was usually too wide."}, "notes": ["Whether the gap is direct is judged in the zone of the magnetic cell, which is twice as large as the crystal's primitive cell and folds its bands.", "The remaining notes are on the crystal's structure and ground state.", "r²SCAN can choose the wrong magnetic order, or give one to a crystal that really has none."], "caution": "The crystal's structure or ground state is in some doubt; see the notes after the results.", "structure": {"cell": {"a": 4.43, "c": 5.464}, "sites": [["K", "1a", 0, 0, 0], ["Mn", "1d", "1/3", "2/3", 0.5], ["Al", "1f", "2/3", "1/3", 0.5], ["H", "6n", 0.4847, 0.5153, 0.2946]], "relaxed_in": "r²SCAN", "starting_structure": "a calculated one from the Alexandria database"}, "values": {"band_gap_eV": 2.29, "gap_type": "indirect", "least_direct_gap_eV": 2.43, "sizes_of_the_largest_moments_within_atomic_spheres_μB": {"Mn": 0.66}}, "ground_state": {"method": "r²SCAN", "program": "dft", "energy_above_hull_meV_per_atom": 32, "band_gap_eV": 0.83, "magnetic_order": "antiferromagnetic"}, "notes_on_the_results": {"notes": ["The remaining notes are on the crystal's structure and ground state.", "In its magnetic order, a distortion strains the crystal by up to 2.6% and shifts atoms by up to 0.06 Å, which is averaged out in the structure that is given."]}, "run_times": {"this_property": ["HSE06 single point with band energies (18 atoms, 45 k-points, bands at 6 k-points, spin-polarised): 33 s on 16 vCPUs (Intel Xeon)."]}}